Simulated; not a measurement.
{"formula": "Ni2PdCu3", "space_group": "R-3m", "property": "relaxed structure and formation energy", "method": {"name": "r²SCAN", "program": "dft", "known_error": "On magnetic metals in our tests, it missed measured formation enthalpies by 0.08 eV per atom and volumes by 2% on average. Its competing phases and elements may have used any of our builds. Put on one zero, their energies agreed within 0.13 meV per atom in nine of ten, but about one magnetic run in fifty ended in another state."}, "notes": ["A learned potential took the relaxation's first steps, and DFT finished it. No distortion of lower symmetry was looked for, except any that an order of spins or orbitals brings, so the crystal may be unstable against one.", "The hull is built from a list of measured and predicted phases of these elements, in the same method. Most of those were relaxed by a learned potential and then loosely by DFT, which in a few left the potential's cell as it was.", "In our tests the cohesive energies of 22 transition metals missed by 0.4 eV per atom on average, and a compound carries its elements' errors in proportion.", "The states at the Fermi level are averaged over about 0.1 eV.", "A label such as Ni1 counts that element's sites, in the structure's order.", "The formation energy is relative to ferromagnetic fcc Ni, fcc Pd (ferromagnetic in r²SCAN, unlike the real metal; the moments lower that metal by about 10 meV per Pd atom) and fcc Cu.", "Our list of phases has no other structure of this formula, so none was compared.", "r²SCAN can give a metal moments that are too large, or that the real one lacks, and can choose the wrong order."], "caution": "Some of these results are doubtful; see the notes after them.", "structure": {"cell": {"a": 5.091, "c": 18.892}, "sites": [["Ni", "3a", 0, 0, 0], ["Ni", "9e", 0.5, 0, 0], ["Pd", "6c", 0, 0, 0.2219], ["Cu", "18h", 0.1651, 0.8349, 0.5583]], "relaxed_in": "r²SCAN", "before_relaxation": {"source": "a calculated one from the Alexandria database", "space_group": "R-3m", "cell": {"a": 5.159, "c": 19.068}, "sites": [["Ni", "3a", 0, 0, 0], ["Ni", "9e", 0.5, 0, 0], ["Pd", "6c", 0, 0, 0.2215], ["Cu", "18h", 0.165, 0.835, 0.5585]]}}, "values": {"formation_energy_eV_per_atom": 0.011, "energy_above_hull_meV_per_atom": 79, "cohesive_energy_eV_per_atom": 4.17, "band_gap_eV": 0.0, "states_at_fermi_level_per_eV_per_atom": 0.69, "unenhanced_sommerfeld_coefficient_mJ_per_K2_per_mol_of_atoms": 1.62, "density_g_per_cm3": 9.74, "volume_Å3_per_atom": 11.78, "magnetic_order": "ferromagnetic", "kind_of_order_is_decided_in_this_method": false, "net_moment_μB_per_formula_unit": 1.15, "dimensions_of_bonding": 3, "is_polar": false, "nearest_neighbours_Å": {"Ni–Cu": 2.52, "Pd–Cu": 2.55}, "neighbours": {"Ni1": "6 Cu at 2.53 Å and 6 Ni at 2.55 Å [cuboctahedron]", "Ni2": "4 Cu at 2.52 Å, 6 Ni at 2.55 Å and 2 Pd at 2.57 Å [cuboctahedron]", "Pd": "9 Cu (6 at 2.55 and 3 at 2.61 Å) and 3 Ni at 2.57 Å [anticuboctahedron]", "Cu": "3 Ni (2 at 2.52 and 1 at 2.53 Å), 6 Cu (2 at 2.52, 2 at 2.57 and 2 at 2.64 Å) and 3 Pd (2 at 2.55 and 1 at 2.61 Å) [anticuboctahedron]"}, "shortest_distances_of_other_pairs_Å": {"Pd–Pd": 3.61}, "lowest_mixture_of_other_formulas": [{"formula": "PdCu3", "space_group": "P4/mmm", "share_of_atoms": 0.667, "formation_energy_eV_per_atom": -0.102, "structure_is_from": "the Materials Project"}, {"formula": "Ni", "share_of_atoms": 0.333}], "energy_above_that_mixture_meV_per_atom": 79}, "notes_on_the_results": {"notes": ["The magnetic order is undecided, since the lowest states are too close to rank with confidence."]}, "run_times": {"relaxation_and_ground_state": ["The learned potential PET-OMat, first guess at the structure, which DFT may not use (12 atoms): 7 s on 4 vCPUs (Intel Xeon).", "r²SCAN single point, 5 runs (12 atoms): from 16 s (320 k-points, light settings) to 41 s (320 k-points, spin-polarised, light settings) on 4 vCPUs (Intel Xeon), summing to 2.7 min.", "r²SCAN single point, 9 runs (spin-polarised): from 27 s (12 atoms, 700 k-points) to 3.0 min (24 atoms, 200 k-points, light settings) on 16 vCPUs (Intel Xeon), summing to 11 min.", "r²SCAN relaxation, 2 runs (12 atoms, spin-polarised): 10 s (320 k-points, 5 steps) and 34 s (784 k-points, 4 steps) on 16 vCPUs.", "r²SCAN single point, 2 runs (24 atoms, spin-polarised, light settings): 4.2 min (160 k-points) and 6.0 min (200 k-points) on 16 vCPUs (Intel Xeon).", "r²SCAN single point with band energies (12 atoms, 784 k-points, bands at 168 k-points, spin-polarised): 33 s on 16 vCPUs (Intel Xeon).", "Together these used 6.1 vCPU-hours."]}}